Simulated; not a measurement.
{"formula": "HfNbAg2Ge4", "space_group": "P4mm", "property": "optical response and colour of a metal", "method": {"name": "r²SCAN", "program": "dft", "known_error": "In our tests on 21 metals, its reflectance near 633 nm missed the measured one by 4 percentage points in the median, but by 19 to 28 in copper, TiN and AuAl₂, and in an earlier test by 38 in VN."}, "notes": ["The spectrum is that of independent particles, without local fields or spin–orbit coupling. The free electrons' damping isn't calculated, but taken as 0.1 eV. The transitions between bands are smeared by 0.1 eV, and their lifetimes, which would smooth peaks and dips, are left out.", "A reflectance is a flat surface's at normal incidence, and the colour is that of its mirror reflection in daylight. They and ε are means over polarisations. The film is free-standing and has that mean ε, and the sunlight is AM1.5G. The sphere is far smaller than the wavelength, and a value for a range is a mean over photon energy.", "r²SCAN puts the filled d bands of Ag too high, so any transitions from them begin too low, in a true metal by some tenths of an eV.", "The lowest plasmon is taken as the first energy at which ε₁ rises through zero with an ε₂ under 2, or under 5 if that zero is sharp. The strongest peak of energy loss can lie far higher. Over 8 eV ε₁ often grazes zero, so the plasmon can be many eV wide, and another zero could have counted. Its energy hasn't been tested against measurement."], "values": {"unscreened_plasma_energy_of_free_electrons_eV": 3.26, "least_unscreened_plasma_energy_over_polarisations_eV": 2.22, "polarisation_of_plasmon_and_onset": "across c", "lowest_plasmon_eV": 16.92, "interband_onset_eV": null, "reflectance_percent": {"450 nm": 55, "550 nm": 60, "633 nm": 60, "650 nm": 60}, "permittivity_at_633_nm": {"ε1": 1.2, "ε2": 30}, "interband_ε2": {"0.5 eV": 23, "0.75 eV": 37, "1 eV": 40, "1.25 eV": 41, "1.5 eV": 34, "2 eV": 30, "3 eV": 15, "5 eV": 12}, "colour_CIELAB": {"L*": 81, "a*": 0, "b*": 4, "C*": 4}, "sunlight_absorbed_by_an_opaque_piece_percent": 41, "daylight_through_a_10_nm_film_percent": 16, "width_of_hyperbolic_range_eV": 0.0, "absorption_of_a_small_sphere_in_water_um2_per_um3": {"400 to 700 nm": 12, "700 to 1350 nm": 3.2}, "mean_interband_ε2_from_800_to_2500_nm": 36}, "structure": {"cell": {"a": 3.784, "c": 9.652}, "sites": [["Hf", "1a", 0, 0, 0], ["Nb", "1b", 0.5, 0.5, 0.434], ["Ag", "2c", 0.5, 0, 0.7172], ["Ge", "1a", 0, 0, 0.5119], ["Ge", "1b", 0.5, 0.5, 0.9255], ["Ge", "2c", 0.5, 0, 0.2239]], "relaxed_in": "r²SCAN", "starting_structure": "a calculated one from the Open Quantum Materials Database"}, "ground_state": {"method": "r²SCAN", "program": "dft", "energy_above_hull_meV_per_atom": 108, "magnetic_order": "none"}, "notes_on_the_results": {"notes": ["The free electrons' plasma energy is 3.26 eV (3.7 across c and 2.2 along c). The plasmon is given for light polarised across c, where the crystal conducts best. That polarisation's ε₁ first rises through zero at 0.50 eV, but with an ε₂ of 36 that is too damped to count as a plasmon. The lowest zero that is sharp, or has little loss, is the plasmon at 16.92 eV.", "Up to 8 eV, the mean ε₂ of the transitions between bands has a local peak of 42 at 1.2 eV. For light polarised across c, the ε₂ of the transitions between bands is already over 1 at 0.3 eV, the lowest energy that is looked at, so no onset is given. A clear window, in which it stays under 1 just above the plasmon, is looked for only where the plasmon lies under 5 eV.", "At 633 nm, depending on the polarisation, it reflects 58% across c and 62% along c, a contrast of 4 points.", "The absorption of a small sphere of it in water has no strong, clear peak between 0.5 and 5 eV, but rises to 46 μm² per μm³ by 5 eV. The sphere's plasmon needs ε₁ near −3.5 and a small ε₂.", "From 3.58 eV to 4.12 eV, ε₁ is negative for one polarisation and positive for another, and that is the widest of several such stretches. But to count as hyperbolic it has to be larger in size than ε₂ in both, and no such range is 0.05 eV wide. Within that stretch it comes nearest at 3.95 eV, where ε is 1.4 + 15i across c and −1.3 + 13i along c."]}, "run_times": {"this_property": ["r²SCAN single point with independent-particle optics (8 atoms, 432 k-points, 119 bands, k·p interpolation between the k-points): 1.9 min on 4 vCPUs (Intel Xeon)."]}}